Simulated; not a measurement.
{"formula": "PbNiMo2O8", "space_group": "P-3m1", "property": "Bader charges", "method": {"name": "r²SCAN+U (U = 2.4 eV on Ni and 2.7 eV on Mo), with Bader's analysis of the density", "program": "our DFT code", "known_error": "In our tests on over 100 crystals, our DFT code's and VASP's mean charges of an element differed by 0.01 e in the median, and by about 0.3 e at most, in perchlorates, where our DFT code's match a calculation with all the electrons."}, "notes": ["Sites are numbered by element in the order of the structure's list, and are given only where an element's atoms differ by 0.05 e or more.", "A Bader charge is not an oxidation state: in a salt it's usually smaller, and in an alloy it also counts how the atoms share the space.", "Our own script averages the atoms' charges, and gives any maximum of the density on a bond between two like atoms of a non-metal or metalloid to those atoms.", "The values leave out spin–orbit coupling.", "The remaining notes are on the crystal's structure and ground state.", "In our tests on oxides of divalent Mn or Ni, the gap in r²SCAN with a U was mostly too narrow, by up to 1.8 eV.", "With spin–orbit coupling a gap in r²SCAN+U is usually too narrow, so it needn't be nearer the real one than the gap without.", "r²SCAN+U can choose the wrong magnetic order, or give one to a crystal that really has none."], "caution": "The crystal's structure or ground state is in some doubt; see the notes after the results.", "structure": {"cell": {"a": 5.724, "c": 6.632}, "sites": [["Pb", "1a", 0, 0, 0], ["Ni", "1b", 0, 0, 0.5], ["Mo", "2d", "1/3", "2/3", 0.2326], ["O", "2d", "1/3", "2/3", 0.9709], ["O", "6i", 0.1616, 0.8384, 0.3105]], "relaxed_in": "r²SCAN+U (U = 2.4 eV on Ni and 2.7 eV on Mo)", "starting_structure": "a calculated one from the Alexandria database"}, "values": {"mean_charges_e": {"Pb": 1.55, "Ni": 1.47, "Mo": 2.75, "O": -1.07}, "charges_of_unlike_sites_e": {"O1": -1.0, "O2": -1.09}, "mean_basin_volumes_Å3": {"Pb": 21.1, "Ni": 8.7, "Mo": 11.1, "O": 16.5}}, "ground_state": {"method": "r²SCAN+U", "program": "our DFT code", "energy_above_hull_meV_per_atom": 53, "magnetic_order": "ferromagnetic", "kind_of_order_is_decided_in_this_method": false}, "notes_on_the_results": {"notes": ["The basins leave out 2% of the cell, where the density is under 0.001 electrons per bohr³.", "The remaining notes are on the crystal's structure and ground state.", "The magnetic order is undecided, since the lowest states are too close to rank with confidence.", "The gap depends on the order: in r²SCAN+U and on the same k-points, another state, with opposed spins and no net moment, has a gap that is 0.09 eV wider."]}, "run_times": {"this_property": ["Our DFT code, r²SCAN+U single point with Bader charges (12 atoms, 288 k-points, spin-polarised): 48 s on 4 vCPUs (Intel Xeon)."]}}